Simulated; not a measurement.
{"formula": "HfZr2Ru3", "space_group": "P-3m1", "property": "relaxed structure and formation energy", "method": {"name": "r²SCAN", "program": "dft", "known_error": "On alloys and other crystals with few anions or none in our tests, it missed measured formation enthalpies by 0.05 eV per atom and volumes by 1.5% on average. Its competing phases and elements may have used any of our builds. Put on one zero, their energies agreed within 0.13 meV per atom in nine of ten, but about one magnetic run in fifty ended in another state."}, "notes": ["A learned potential took the relaxation's first steps, and DFT finished it. No distortion of lower symmetry was looked for, except any that an order of spins or orbitals brings, so the crystal may be unstable against one.", "The values with spin–orbit coupling rest on a further run, with no atom moved. All the others leave it out.", "The hull is built from a list of measured and predicted phases of these elements, in the same method. Most of those were relaxed by a learned potential and then loosely by DFT, which in a few left the potential's cell as it was.", "In our tests the cohesive energies of 22 transition metals missed by 0.4 eV per atom on average, and a compound carries its elements' errors in proportion.", "The states at the Fermi level are averaged over about 0.1 eV.", "A label such as Zr1 counts that element's sites, in the structure's order.", "The formation energy is relative to hcp Hf, ω-Zr (lower in r²SCAN than its usual form) and hcp Ru.", "Our list of phases has no other structure of this formula, so none was compared."], "structure": {"cell": {"a": 4.595, "c": 11.258}, "sites": [["Hf", "2d", "1/3", "2/3", 0.1664], ["Zr", "1a", 0, 0, 0], ["Zr", "1b", 0, 0, 0.5], ["Zr", "2d", "1/3", "2/3", 0.6678], ["Ru", "2c", 0, 0, 0.2488], ["Ru", "2d", "1/3", "2/3", 0.4157], ["Ru", "2d", "1/3", "2/3", 0.917]], "relaxed_in": "r²SCAN", "before_relaxation": {"source": "a guess, made by putting other elements into another crystal's structure, and relaxing or resizing it with learned potentials", "space_group": "P-3m1", "cell": {"a": 4.612, "c": 11.306}, "sites": [["Hf", "2d", "1/3", "2/3", 0.1662], ["Zr", "1a", 0, 0, 0], ["Zr", "1b", 0, 0, 0.5], ["Zr", "2d", "1/3", "2/3", 0.6677], ["Ru", "2c", 0, 0, 0.2483], ["Ru", "2d", "1/3", "2/3", 0.4155], ["Ru", "2d", "1/3", "2/3", 0.9173]]}}, "values": {"formation_energy_eV_per_atom": -0.767, "energy_above_hull_meV_per_atom": 0, "cohesive_energy_eV_per_atom": 6.87, "band_gap_eV": 0.0, "states_at_fermi_level_per_eV_per_atom": 0.19, "unenhanced_sommerfeld_coefficient_mJ_per_K2_per_mol_of_atoms": 0.44, "density_g_per_cm3": 10.72, "volume_Å3_per_atom": 17.15, "magnetic_order": "none", "formation_energy_with_spin_orbit_eV_per_atom": -0.77, "band_gap_with_spin_orbit_eV": 0.0, "states_at_fermi_level_with_spin_orbit_per_eV_per_atom": 0.18, "dimensions_of_bonding": 3, "is_polar": false, "nearest_neighbours_Å": {"Zr–Ru": 2.8, "Hf–Ru": 2.81}, "neighbours": {"Hf": "8 Ru at 2.81 Å and 6 Zr (3 at 3.24 and 3 at 3.25 Å)", "Zr1": "8 Ru (2 at 2.80 and 6 at 2.81 Å) and 6 Hf at 3.25 Å", "Zr2": "8 Ru (6 at 2.82 and 2 at 2.83 Å) and 6 Zr at 3.26 Å", "Zr3": "8 Ru (7 at 2.81 and 1 at 2.84 Å), 3 Hf at 3.24 Å and 3 Zr at 3.26 Å", "Ru1": "5 Zr (1 at 2.80, 3 at 2.81 and 1 at 2.83 Å), 3 Hf at 2.81 Å and 6 Ru (3 at 3.24 and 3 at 3.25 Å)", "Ru2": "1 Hf at 2.81 Å, 7 Zr (3 at 2.81, 3 at 2.82 and 1 at 2.84 Å) and 6 Ru (3 at 3.25 and 3 at 3.26 Å)", "Ru3": "4 Zr at 2.81 Å, 4 Hf at 2.81 Å and 6 Ru (3 at 3.24 and 3 at 3.25 Å)"}, "lowest_mixture_of_other_formulas": [{"formula": "HfZrRu2", "space_group": "Fm-3m", "share_of_atoms": 0.667, "formation_energy_eV_per_atom": -0.79, "structure_is_from": "the Materials Project"}, {"formula": "ZrRu", "space_group": "Pm-3m", "share_of_atoms": 0.333, "formation_energy_eV_per_atom": -0.72, "structure_is_from": "the Materials Project"}], "energy_above_that_mixture_meV_per_atom": 0}, "notes_on_the_results": {"notes": ["The relaxed crystal is itself among the listed phases, one built by analogy with a form of Sc₂HfRu₃.", "No lower state came from starting with parallel spins.", "It has no gap, as the valence and conduction bands overlap, by at least 0.31 eV.", "With spin–orbit coupling it has no gap, as the valence and conduction bands overlap by at least 0.30 eV. Without it there is none, as they overlap by at least 0.31 eV. The two overlaps come from different k-points, so a change in them needn't all be the coupling's."]}, "run_times": {"relaxation_and_ground_state": ["The learned potential PET-MAD, first guess at the structure, which DFT may not use (12 atoms): 9 s on 4 vCPUs (AMD EPYC).", "r²SCAN single point, 4 runs (12 atoms): from 11 s (243 k-points, light settings) to 23 s (243 k-points, spin-polarised, light settings) on 4 vCPUs (AMD EPYC), summing to 70 s.", "r²SCAN single point (12 atoms, 605 k-points): 7 s on 16 vCPUs (AMD EPYC).", "r²SCAN relaxation (12 atoms, 243 k-points, 5 steps): 12 s on 16 vCPUs (AMD EPYC).", "r²SCAN single point with band energies, 3 runs (12 atoms, 243 k-points): from 13 s (bands at 139 k-points) to 39 s (bands at 379 k-points) on 16 vCPUs (AMD EPYC), summing to 65 s.", "r²SCAN single point with band energies (12 atoms, 243 k-points, bands at 55 k-points): 22 s on 4 vCPUs (AMD EPYC).", "r²SCAN single point with density of states (12 atoms, 144 k-points, 1,152-point k-mesh for the density of states): 12 s on 16 vCPUs (AMD EPYC).", "r²SCAN+SOC single point with density of states (12 atoms, 144 k-points, 1,152-point k-mesh for the density of states): 30 s on 16 vCPUs (AMD EPYC).", "r²SCAN+SOC single point with band energies (12 atoms, 144 k-points, bands at 12 k-points): 19 s on 16 vCPUs (AMD EPYC).", "Together these used 45 vCPU-minutes."]}}